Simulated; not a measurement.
{"formula": "Ra2ScReO6", "space_group": "Fm-3m", "property": "band gap", "method": {"name": "HSE06, without phonons or spin–orbit coupling", "program": "dft", "known_error": "In our one test on a magnet of a 4d or 5d metal HSE06's gap was about 2 eV wider than the measured one, and in 44 magnetic insulators of 3d metals it missed by 0.7 eV on average."}, "notes": ["Whether the gap is direct is judged in the zone of the magnetic cell, which is twice as large as the crystal's primitive cell and folds its bands.", "HSE06 with spin–orbit coupling isn't set up here for magnets.", "Spin–orbit coupling, which is left out, may change this gap.", "The remaining notes are on the crystal's structure and ground state.", "Nearly all the compounds of Ra from which the hull is built are copies of like elements' compounds, so a missing competing phase is likelier than usual.", "Without a U, r²SCAN can turn an insulating oxide or halide with moments into a metal.", "The magnetic orders were compared without spin–orbit coupling, which is strong on Re, and can change which is lowest.", "r²SCAN can give a metal moments that are too large, or that the real one lacks, and can choose the wrong order."], "caution": "Some of these results are doubtful; see the notes after them.", "structure": {"cell": {"a": 8.264}, "sites": [["Ra", "8c", 0.25, 0.25, 0.25], ["Sc", "4a", 0, 0, 0], ["Re", "4b", 0.5, 0.5, 0.5], ["O", "24e", 0.2598, 0, 0]], "relaxed_in": "r²SCAN", "starting_structure": "a guess, made by putting other elements into another crystal's structure, with its cell estimated from like compounds, by learned potentials and a fit to DFT's volumes"}, "values": {"band_gap_eV": 0.79, "gap_type": "indirect", "least_direct_gap_eV": 1.21, "band_gap_with_spin_orbit_eV": null}, "ground_state": {"method": "r²SCAN", "program": "dft", "energy_above_hull_meV_per_atom": 0, "band_gap_eV": 0.0, "band_gap_with_spin_orbit_eV": 0.0, "magnetic_order": "antiferromagnetic"}, "notes_on_the_results": {"notes": ["HSE06's state is the lower of two that were found with the d or f orbitals filled differently, by 21 meV per atom.", "HSE06 can hold up moments and open a false gap in a compound of a 4d or 5d metal that is really a metal, as many ruthenates and molybdates are.", "The structure was relaxed as a metal's, since r²SCAN leaves it no gap.", "The remaining notes are on the crystal's structure and ground state.", "The Re ions lie on a symmetry axis and, by a rough count from the net moment, may have their d level partly filled. Uniform strains that split it led to no clearly lower state, but no run started from a Jahn–Teller distortion that alternates from ion to ion. So r²SCAN could have missed a gap that needs such a distortion, or an order of the orbitals or charges."]}, "run_times": {"this_property": ["HSE06 single point with band energies (20 atoms, 25 k-points, bands at 6 k-points, spin-polarised): 11 min on 32 vCPUs (Intel Xeon).", "PBEsol+U single point, 4 runs (20 atoms, 16 k-points, spin-polarised): 14 to 41 s each on 4 vCPUs (Intel Xeon), summing to 94 s.", "PBEsol+U search for the lowest filling of the orbitals (20 atoms, 16 k-points, spin-polarised, light settings): 5.9 min on 4 vCPUs (Intel Xeon).", "HSE06 single point with band energies (20 atoms, 25 k-points, bands at 6 k-points, spin-polarised): 80 s on 32 vCPUs (Intel Xeon).", "Together these used 7.2 vCPU-hours."]}}